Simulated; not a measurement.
{"formula": "Fr2TlFeO4", "space_group": "I-4", "property": "orbital make-up of the electronic states", "method": {"name": "r²SCAN+U (U = 2.5 eV on Fe), with Löwdin's projections of the states", "program": "our DFT code", "known_error": "In our tests on eleven compounds of Cr to Ni, VASP's U, which acts on other orbitals than our DFT code's, gave the d states 1 to 9 points more of the valence edge, in one made the lowest empty state another band's, and moved the d states' centre up by up to 0.4 eV and the anion's p down by up to 0.6 in the five where those were compared, while another choice of orbitals often changes a share by 10 to 60% of itself."}, "notes": ["Our DFT code projects the states on free atoms' orbitals, made orthogonal by Löwdin's method, and our own script averages over energy, so counts and shares are approximate.", "A shell's centre is the mean energy of the middle 80% of its filled states, over all its element's atoms, and its marks are the means around their 10% and 90% points. Its count includes its share of the bonds, so a formally empty shell has one too.", "What a shell has below the lowest energy that is counted, as in the 2s bands of N, O and F, is left out, so its count can be short.", "Energies are from the valence-band top, and states are counted down to −12 eV, or −17 for Tl 6s. A shell may have gaps between its marks, so its centre is a mean and needn't be a level. Weight in a distant band can pull a mark far out, and the centre too.", "The U lowers the filled states of the shell that it acts on and raises the empty ones, so these figures depend on its size.", "The shares of the highest filled and the lowest empty state are means over any states that are degenerate with them. Those within 0.3 eV can differ, since a flatter band nearby can outweigh that state.", "These states are calculated without spin–orbit coupling, which would split Tl 6p.", "The remaining notes are on the crystal's structure and ground state.", "Nearly all the compounds of Fr from which the hull is built are copies of like elements' compounds, so a missing competing phase is likelier than usual.", "In our tests on oxides, the gap in r²SCAN with a U missed measured ones by 0.5 eV on average, and was about as often too wide as too narrow.", "r²SCAN+U can choose the wrong magnetic order, or give one to a crystal that really has none."], "caution": "Some of these results are doubtful; see the notes after them.", "values": {"filled_shells": {"Tl 6s": {"electrons_per_atom": 0.8, "centre_eV": -5.35, "lower_mark_eV": -6.7, "upper_mark_eV": -2.7}, "Tl 6p": {"electrons_per_atom": 0.9, "centre_eV": -3.15, "lower_mark_eV": -7.2, "upper_mark_eV": -1.0}, "Fe 3d": {"electrons_per_atom": 5.7, "centre_eV": -4.72, "lower_mark_eV": -6.2, "upper_mark_eV": -1.0}, "O 2p": {"electrons_per_atom": 5.1, "centre_eV": -1.71, "lower_mark_eV": -4.8, "upper_mark_eV": -0.4}}, "shares_within_0.3_eV_of_the_valence_band_top_percent": {"O 2p": 79, "Fe 3d": 14, "Tl 6p": 1, "Tl 6s": 1, "the rest": 5}, "shares_within_0.3_eV_of_the_conduction_band_bottom_percent": {"O 2p": 27, "Tl 6s": 23, "Fe 3d": 8, "the rest": 41}, "shares_of_the_highest_filled_state_percent": {"O 2p": 79, "Fe 3d": 14, "Tl 6s": 1, "Tl 6p": 1, "the rest": 5}, "shares_of_the_lowest_empty_state_percent": {"O 2p": 26, "Tl 6s": 18, "the rest": 56}}, "structure": {"cell": {"a": 6.358, "c": 8.384}, "sites": [["Fr", "2a", 0, 0, 0], ["Fr", "2c", 0, 0.5, 0.25], ["Tl", "2b", 0, 0, 0.5], ["Fe", "2d", 0, 0.5, 0.75], ["O", "8g", 0.1063, 0.2729, 0.6305]], "relaxed_in": "r²SCAN+U (U = 2.5 eV on Fe)", "starting_structure": "a guess, made by putting other elements into another crystal's structure, with its cell estimated from like compounds, by learned potentials and a fit to DFT's volumes"}, "ground_state": {"method": "r²SCAN+U", "program": "our DFT code", "energy_above_hull_meV_per_atom": 32, "magnetic_order": "antiferromagnetic"}, "notes_on_the_results": {"notes": ["The rest of the states lies in shells that aren't named, such as most elements' outer s, or in no orbital, as between the atoms. At the conduction-band bottom it is so large that the named shells are a poor description. Most metals' empty p shells aren't projected on, so their neighbours' counts and shares take in part of that weight."]}, "run_times": {"this_property": ["Our DFT code, r²SCAN+U single point with density of states (16 atoms, 48 k-points, 567-point k-mesh for the density of states, spin-polarised): 30 s on 16 vCPUs (AMD EPYC)."]}}